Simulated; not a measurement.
{"kind": "the pinning of a ferroelectric domain wall by a point defect", "material": "GaN", "phase": "wurtzite (P6₃mc), whose non-polar parent has flat hexagonal layers. That phase is assumed, and needn't be the stable one, nor switch in practice", "condition": "on its own relaxed lattice", "wall": "180° wall on (21-30), an IDB* with a kink every 2½ cells, whose step moves those kinks", "defect": "In in place of Ga, neutral", "site": "at (0.333, 0.667, 0) of the non-polar parent's cell", "method": "Plane-wave PAW DFT at 0 K, with no applied field and no zero-point energy, in our DFT code, whose builds are named with the runs below. The main method is r²SCAN+rVV10, on whose forces the structures were relaxed. The periodic cell has 216 sites and two walls, and is 28 Å long. Its vectors are held at the clean cell's, midway through a step. The defect repeats every 8.4 Å along the wall, one to 87 Å², and every energy is for that area. One wall was put at 8 places, 1.0 Å apart. At each, the defect began on its own site, wherever the switching had carried that, and its diffusion wasn't searched. Deep in a domain the defect lies 8.7 Å or more from either wall. Each time DFT relaxed it, the learned potential PET-MAD then relaxed 11 shaken copies, and DFT tried the lowest other forms that it found, and those from the wall's other places, if any. A wall's stated distance leaves out any slide or lean of under a fifth of a step. At its lowest place, the host's moves and any empty site count from a clean cell whose wall lies only about there, which can shift them by 0.1 Å or more. A climbing elastic band joins each place to the next. It began on the clean wall's path, and on another too where PET-MAD found a lower one from other orders of the moving rows. The values in r²SCAN, PBEsol, LDA and HSE06 are single points on the main method's structures, stretched to each one's own lattice, which tend to agree better than separate relaxations would. Our DFT code's energies are on a shifted 2×2×1 k-mesh, at a cutoff of 540 eV (510 in HSE06). Its search for lower electronic states was on for each of those points, which were closed shells, without spin.", "numerical_checks": "For 55 cases in AlN, GaN and ZnO, a cell of 1.5 or 2 times the area, with longer columns, changed 54 bindings by 0.012 eV on average (7% of their mean size, and 0.15 eV at most, though some under 0.04 eV rose by half or more), and one by 0.22 eV, or 46% (GaN's N vacancy with a charge of +3, which took another form in the wider cell). But the barrier through the defect, less the clean wall's, fell in 46 of the 47 that have one, on average by about 100% of its mean size, and in nine enough to change its sign. For three defects in PbTiO₃, at 2.25 times the area, those two changes were 27% and 87%. For six at HfO₂'s Pbca wall, at twice the area, they were 7% and 104%, and for a charged vacancy the second changed sign. At another of HfO₂'s (010) walls three bindings fell by 8 to 38%, most for a charged vacancy that had held the wall partway through a step. So barriers, and such bindings, hold only for the cell that is named. Other walls of fluorites, and the niobates, hadn't been compared so. In 16 cases VASP's bindings on the same structures differed by 4% on average. Three times as many shaken copies changed none of 15 defects in AlN, HfO₂ and PbTiO₃ by over 1 meV, but shakes can miss a lower form altogether. Only fluorites can have had such starts, and the method says if they did. ", "series": ["The 180° wall on (21-30), an IDB* with a kink every 2½ cells, whose step moves those kinks, in GaN, on its own relaxed lattice, with a defect at (0.333, 0.667, 0) of the non-polar parent's cell, in a supercell of 216 sites, changing the defect"], "lab_check": "No measured barrier or binding energy was found, nor any directly measured wall energy, so those are unchecked. The main method met five of six marks on walls' structure and gap, which were set beforehand. At GaN's (10-10) wall one domain's Ga layers lie 7.5 pm along c from the other's N layers, against a measured 8 ± 1 (7% less), and the wall expands by 4.7 pm, against 0 ± 4, which is the miss (1.7% of the planes' spacing; Labat et al., doi:10.1021/acsnano.5b03857). That plane is lower than (11-20), as is seen. The gap there is unchanged within 0.4%, where luminescence suggests a fall of 0.55% (arXiv:1607.04036). That met its mark only barely, so small changes of a gap shouldn't be trusted. In GaN with 31% Sc, the steps between facing columns are 2% larger for the metals, and 15% smaller for N, than those imaged in a film that its authors modelled at that share (arXiv:2312.08645).", "frame": "The wall lies in the xy plane, with the domain A above it and B below, and a step moves it upwards, so that B grows. From the non-polar parent, A's cations are shifted against its anions towards +x, and B's towards −x, and at a 90° wall both towards +z as well. A row is a line of atoms along x.", "meanings": "The binding energy is how far the lowest of the wall's places lies below the defect deep in the domain that it prefers. It's about zero or negative for a defect that repels the wall. The highest climb is the largest rise from any place to a later one as the wall passes, where steps beyond those calculated are taken to have the clean barrier.", "binding_energy_eV": {"r²SCAN+rVV10": 0.018, "r²SCAN": 0.018, "PBEsol": 0.015, "LDA": 0.016, "HSE06": 0.017}, "energy_deep_in_B_less_that_deep_in_A_eV": {"r²SCAN+rVV10": 0.0, "r²SCAN": 0.0, "PBEsol": 0.0, "LDA": 0.0, "HSE06": 0.0}, "clean_wall's_barrier_eV": {"r²SCAN+rVV10": 1.138, "r²SCAN": 1.135, "PBEsol": 1.095, "LDA": 1.146, "HSE06": 1.137}, "barrier_of_the_step_through_the_defect_upwards_and_downwards_eV": {"r²SCAN+rVV10": [1.069, 1.075], "r²SCAN": [1.075, 1.081], "PBEsol": [1.037, 1.043], "LDA": [1.083, 1.088], "HSE06": [1.088, 1.094]}, "highest_climb_to_pass_the_defect_upwards_and_downwards_eV": {"r²SCAN+rVV10": [1.297, 1.288], "r²SCAN": [1.295, 1.286], "PBEsol": [1.243, 1.235], "LDA": [1.299, 1.29], "HSE06": [1.295, 1.286]}, "agreement": "Every method puts the defect's binding energy to the wall within 0.02 of zero. The methods agree on the sign of the barrier of the step through the defect, as the mean of its two directions, less the clean wall's, and span 30% of the largest value. The methods agree on the sign of the highest climb to pass the defect, in the harder direction, less the clean wall's barrier, and span 7% of the largest value.", "as_the_wall_passes": {"states": ["defect deep in A", "wall 3.5 Å below the defect", "top of band 1", "wall 2.4 Å below the defect", "top of band 2", "wall 1.4 Å below the defect", "top of band 3", "wall 0.3 Å below the defect", "top of band 4", "wall 0.7 Å above the defect", "top of band 5", "wall 1.7 Å above the defect", "top of band 6", "wall 2.8 Å above the defect", "top of band 7", "wall 3.8 Å above the defect", "defect deep in B"], "energies_eV": {"r²SCAN+rVV10": [0.0, -0.018, 1.153, 0.06, 1.247, 0.019, 1.17, 0.06, 1.129, 0.054, 1.279, 0.095, 1.229, 0.068, 1.192, -0.008, 0.0], "r²SCAN": [0.0, -0.018, 1.147, 0.058, 1.246, 0.025, 1.173, 0.067, 1.141, 0.061, 1.277, 0.094, 1.222, 0.066, 1.187, -0.009, 0.0], "PBEsol": [0.0, -0.015, 1.109, 0.057, 1.197, 0.02, 1.128, 0.059, 1.096, 0.053, 1.228, 0.091, 1.18, 0.064, 1.146, -0.007, 0.0], "LDA": [0.0, -0.016, 1.162, 0.059, 1.251, 0.019, 1.178, 0.059, 1.142, 0.054, 1.283, 0.094, 1.234, 0.067, 1.199, -0.007, 0.0], "HSE06": [0.0, -0.018, 1.148, 0.055, 1.249, 0.032, 1.183, 0.074, 1.161, 0.068, 1.277, 0.092, 1.224, 0.064, 1.187, -0.008, 0.0]}}, "in_r²SCAN+rVV10": {"clean_wall_energy_mJ_per_m2": 390, "single_domain": {"lattice_Å": {"a": 3.177, "c": 5.174}, "change_of_polarisation_as_the_wall_passes_by_Berry_phases_µC_per_cm2": 268.4}, "deep_in_A": {"In in place of Ga": {"distances_to_the_nearest_counter_ions_Å": [2.1, 2.1, 2.1, 2.11, 3.19], "Bader_charge": 1.58}, "furthest_move_of_a_host_atom": "N, by 0.17 Å"}, "deep_in_B": {"In in place of Ga": {"distances_to_the_nearest_counter_ions_Å": [2.1, 2.1, 2.1, 2.11, 3.19], "Bader_charge": 1.58}, "furthest_move_of_a_host_atom": "N, by 0.17 Å"}, "at_the_lowest_of_the_wall's_places": {"In in place of Ga": {"distances_to_the_nearest_counter_ions_Å": [2.1, 2.1, 2.11, 2.11, 3.2], "Bader_charge": 1.58}, "furthest_move_of_a_host_atom": "N, by 0.17 Å"}}, "from_the_last_filled_level_to_the_first_empty_one_on_the_k-mesh_deep_in_A_deep_in_B_and_at_the_lowest_place_eV": {"r²SCAN+rVV10": [3.37, 3.37, 3.37], "HSE06": [4.2, 4.2, 4.2], "with_the_walls_and_no_defect": {"r²SCAN+rVV10": 3.39, "HSE06": 4.23}}, "structure_in_r²SCAN+rVV10": {"about": "The atoms within 3.9 Å of the defect at the lowest of the wall's places, in Å from it.", "atoms": ["In 0.000 0.000 0.000", "N -0.685 1.952 0.380", "N -0.685 -1.297 1.508", "N 2.111 -0.004 -0.003", "N -0.697 -0.641 -1.889", "Ga -0.019 -2.404 -2.085", "N -3.195 -0.003 0.002", "Ga -0.020 0.621 -3.147", "Ga -2.613 1.826 0.360", "Ga 0.004 2.415 2.115", "Ga -2.614 -1.223 1.414", "Ga 2.631 1.815 0.354", "Ga -2.614 -0.615 -1.773", "Ga 0.005 3.042 -1.050", "Ga 2.628 -1.217 1.403", "Ga 0.003 -3.036 1.073", "Ga 2.631 -0.615 -1.766", "Ga 0.003 -0.624 3.172", "N -0.635 -3.574 -0.692", "N -0.621 2.389 -2.754", "N 1.966 -2.394 -2.061", "N 1.960 0.592 -3.110", "N 1.950 3.003 -1.035", "N 1.956 2.395 2.085", "N -0.631 1.187 3.481", "N 1.954 -3.008 1.048", "N 1.955 -0.611 3.128"]}, "run_times": ["r²SCAN+rVV10 relaxation of the unit cell in our DFT code, with starts or steps proposed by the learned potential PET-MAD, and its Berry phases (4 atoms): 25 s on 8 vCPUs (AMD EPYC).", "r²SCAN+rVV10 relaxations and elastic bands of a clean wall in our DFT code, with starts or steps proposed by the learned potential PET-MAD (108 atoms): 1,706 s on 8 vCPUs (AMD EPYC).", "r²SCAN+rVV10 single points in our DFT code, with a search for lower electronic states (108 atoms): 219 s on 8 vCPUs (AMD EPYC).", "r²SCAN+rVV10 relaxations and elastic bands of the clean wall in the defect's cell, in our DFT code, with starts or steps proposed by the learned potential PET-MAD (216 atoms): 3,558 s on 32 vCPUs (AMD EPYC).", "r²SCAN+rVV10 relaxations of the defect with the wall at one place, in our DFT code, with starts or steps proposed by the learned potential PET-MAD, 10 runs (216 atoms): 169 to 237 s each on 16 vCPUs (AMD EPYC, Intel Xeon).", "r²SCAN+rVV10 relaxations in our DFT code, where the defect's forms at the wall's places differed, from each other's: 8 s on 16 vCPUs (AMD EPYC).", "r²SCAN+rVV10 elastic bands of one step of the wall, in our DFT code, with starts or steps proposed by the learned potential PET-MAD, 7 runs (216 atoms): 1,202 to 2,329 s each on 16 vCPUs (AMD EPYC).", "r²SCAN+rVV10 single points in our DFT code, with a search for lower electronic states, 2 runs (216 atoms): 608 to 1,479 s each on 16 vCPUs (AMD EPYC).", "r²SCAN relaxation of the unit cell in our DFT code, with starts or steps proposed by the learned potential PET-MAD, and its Berry phases (4 atoms): 25 s on 8 vCPUs (AMD EPYC).", "r²SCAN single points in our DFT code, with a search for lower electronic states, 2 runs (216 atoms): 405 to 968 s each on 16 vCPUs (AMD EPYC).", "PBEsol relaxation of the unit cell in our DFT code, with starts or steps proposed by the learned potential PET-MAD, and its Berry phases (4 atoms): 22 s on 8 vCPUs (AMD EPYC).", "PBEsol single points in our DFT code, with a search for lower electronic states, 2 runs (216 atoms): 394 to 825 s each on 16 vCPUs (AMD EPYC).", "LDA relaxation of the unit cell in our DFT code, with starts or steps proposed by the learned potential PET-MAD, and its Berry phases (4 atoms): 28 s on 8 vCPUs (AMD EPYC).", "LDA single points in our DFT code, with a search for lower electronic states, 2 runs (216 atoms): 319 to 694 s each on 16 vCPUs (AMD EPYC).", "HSE06 relaxation of the unit cell in our DFT code, with starts or steps proposed by the learned potential PET-MAD (4 atoms): 28 s on 8 vCPUs (AMD EPYC).", "HSE06 single points in our DFT code, with a search for lower electronic states, 2 runs (216 atoms): 190 to 355 s each on one H200."]}